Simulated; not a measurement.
{"formula": "Y3Co7B2", "space_group": "R-3m", "property": "plasma frequency and Fermi velocity", "method": {"name": "r²SCAN", "program": "The DFT code and BoltzTraP2 26.3.1", "known_error": "In our tests on 28 metals, its plasma frequencies missed the measured ones by 13% in the median and were mostly too high, most of all in the magnets Fe and FeSn, at 1.7 and 2.6 times the measured."}, "notes": ["BoltzTraP2 interpolated the bands from 198 irreducible k-points. The sums over the Fermi surface are at 300 K, without spin–orbit coupling. The plasma frequency is Drude's, unscreened. All electrons are taken to have one mean free path λ, which isn't calculated. Correlations that make electrons heavier are left out.", "These are the figures of the magnetic order that is given, and can change much with that order.", "The remaining notes are on the crystal's structure and ground state.", "r²SCAN puts the magnetic metals Cr, Fe and Co too low in energy beside many of their compounds, so one that has been made can seem unstable, most of all where that element is among its competing phases.", "r²SCAN can give a metal moments that are too large, or that the real one lacks, and can choose the wrong order."], "structure": {"cell": {"a": 5.076, "c": 21.321}, "sites": [["Y", "3a", 0, 0, 0], ["Y", "6c", 0, 0, 0.1451], ["Co", "3b", 0, 0, 0.5], ["Co", "18h", 0.1641, 0.8359, 0.4019], ["B", "6c", 0, 0, 0.33]], "relaxed_in": "r²SCAN", "starting_structure": "a calculated one from the Alexandria database"}, "values": {"plasma_frequency_eV": 1.57, "rms_fermi_velocity_1e5_m_per_s": 2.08, "resistivity_times_mean_free_path_1e-16_ohm_m2": 45.0, "lowest_plasma_frequency_eV": 1.43, "highest_plasma_frequency_eV": 1.82, "resistivity_times_mean_free_path_along_best_axis_1e-16_ohm_m2": 35.9, "resistivity_times_mean_free_path_along_worst_axis_1e-16_ohm_m2": 51.5}, "ground_state": {"method": "r²SCAN", "program": "dft", "energy_above_hull_meV_per_atom": 76, "magnetic_order": "antiferromagnetic"}, "notes_on_the_results": {"notes": ["The plasma frequency is 1.43 eV in the ab plane and 1.82 along c, with a root mean square of 1.57. On their own k-mesh, these sums have 0.29 states per eV and atom at the Fermi level.", "The resistivity times λ is 51.5 × 10⁻¹⁶ Ω m² in the ab plane and 35.9 along c, with a harmonic mean of 45.0."]}, "run_times": {"this_property": ["r²SCAN single point with band energies, 7 runs (24 atoms, 392 k-points, spin-polarised): from 61 s (bands at 42 k-points) to 2.2 min (bands at 198 k-points) on 16 vCPUs (Intel Xeon), summing to 12 min.", "BoltzTraP2, band interpolation and Boltzmann transport, 3 runs (24 atoms, 30 bands): from 4 s (42 irreducible k-points) to 5 s (198 irreducible k-points) on 4 vCPUs (AMD EPYC), summing to 14 s.", "Together these used 3.3 vCPU-hours."]}}